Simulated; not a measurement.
{"formula": "FrCuFeF6", "space_group": "P1", "property": "band gap", "method": {"name": "HSE06, without phonons or spin–orbit coupling, but for the values that name the coupling", "program": "dft", "known_error": "In our tests on 44 magnetic insulators of 3d metals, HSE06 missed the measured gap, mostly an edge of absorption, by 0.7 eV on average, and was usually too wide."}, "notes": ["Whether the gap is direct is judged in the zone of the magnetic cell, which is twice as large as the crystal's primitive cell and folds its bands.", "Excitations within a partly filled d shell can absorb light far below this gap.", "That is with the moments along c, and is only an estimate, since a magnet's band edges may be other states in the two methods.", "The remaining notes are on the crystal's structure and ground state.", "The crystal's structure is within 0.1 Å of space group C2/m.", "Nearly all the compounds of Fr from which the hull is built are copies of like elements' compounds, so a missing competing phase is likelier than usual.", "r²SCAN+U can choose the wrong magnetic order, or give one to a crystal that really has none."], "values": {"band_gap_eV": 3.86, "gap_type": "direct", "least_direct_gap_eV": 3.86, "band_gap_with_spin_orbit_eV": 3.85, "sizes_of_the_largest_moments_within_atomic_spheres_μB": {"Fe": 4.1, "Cu": 0.83, "F": 0.12}}, "structure": {"cell": {"a": 7.148, "b": 7.25, "c": 7.523, "alpha": 118.26, "beta": 90.28, "gamma": 119.28}, "sites": [["Fr", "1a", 0, 0, 0], ["Fr", "1a", 0.238, 0.4783, 0.7317], ["Cu", "1a", 0.1205, 0.7409, 0.3661], ["Cu", "1a", 0.6189, 0.7411, 0.3662], ["Fe", "1a", 0.6198, 0.2409, 0.8661], ["Fe", "1a", 0.6203, 0.2418, 0.3664], ["F", "1a", 0.3047, 0.6134, 0.3028], ["F", "1a", 0.3071, 0.0042, 0.3076], ["F", "1a", 0.3074, 0.9933, 0.702], ["F", "1a", 0.5469, 0.481, 0.0239], ["F", "1a", 0.5494, 0.4857, 0.4256], ["F", "1a", 0.5624, 0.1246, 0.0662], ["F", "1a", 0.6773, 0.3577, 0.6665], ["F", "1a", 0.6901, 0.9965, 0.3073], ["F", "1a", 0.6927, 0.0007, 0.7076], ["F", "1a", 0.9305, 0.8598, 0.4238], ["F", "1a", 0.9321, 0.4882, 0.0295], ["F", "1a", 0.9345, 0.478, 0.4271]], "relaxed_in": "r²SCAN+U (U = 2.5 eV on Fe)", "starting_structure": "a guess, made by putting other elements into another crystal's structure, with its cell estimated from like compounds, by learned potentials and a fit to DFT's volumes"}, "ground_state": {"method": "r²SCAN+U", "program": "dft", "energy_above_hull_meV_per_atom": 0, "band_gap_eV": 1.06, "band_gap_with_spin_orbit_eV": 1.05, "magnetic_order": "antiferromagnetic"}, "notes_on_the_results": {"notes": ["The gap with spin–orbit coupling is HSE06's, less the 0.01 eV that the coupling takes from the gap in r²SCAN+U on this structure.", "The remaining notes are on the crystal's structure and ground state.", "The crystal's relaxation began in space group Imma with 18 atoms in the primitive cell, and didn't keep that symmetry."]}, "run_times": {"this_property": ["HSE06 single point with band energies (36 atoms, 12 k-points, bands at 2 k-points, spin-polarised): 2.2 min on 32 vCPUs (Intel Xeon)."]}}